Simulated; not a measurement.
{"formula": "YAu4Zn6", "space_group": "P-6m2", "property": "Bader charges", "method": {"name": "r²SCAN, with Bader's analysis of the density", "program": "our DFT code", "known_error": "In our tests on over 100 crystals, our DFT code's and VASP's mean charges of an element differed by 0.01 e in the median, and by about 0.3 e at most, in perchlorates, where our DFT code's match a calculation with all the electrons."}, "notes": ["Sites are numbered by element in the order of the structure's list, and are given only where an element's atoms differ by 0.05 e or more.", "A Bader charge is not an oxidation state: in a salt it's usually smaller, and in an alloy it also counts how the atoms share the space.", "Our own script averages the atoms' charges, and gives any maximum of the density on a bond between two like atoms of a non-metal or metalloid to those atoms.", "Electrons between the atoms, as in an electride, count as an atom's unless the density has a maximum there.", "The values leave out spin–orbit coupling."], "values": {"mean_charges_e": {"Y": 1.85, "Au": -1.06, "Zn": 0.4}, "charges_of_unlike_sites_e": {"Zn1": 0.44, "Zn2": 0.36}, "mean_basin_volumes_Å3": {"Y": 16.8, "Au": 23.6, "Zn": 13.5}}, "structure": {"cell": {"a": 7.362, "c": 4.1}, "sites": [["Y", "1a", 0, 0, 0], ["Au", "1c", "1/3", "2/3", 0], ["Au", "3k", 0.8061, 0.1939, 0.5], ["Zn", "3j", 0.5381, 0.4619, 0], ["Zn", "3k", 0.2046, 0.7954, 0.5]], "relaxed_in": "r²SCAN", "starting_structure": "a calculated one from the Alexandria database"}, "ground_state": {"method": "r²SCAN", "program": "our DFT code", "energy_above_hull_meV_per_atom": 14, "magnetic_order": "none"}, "run_times": {"this_property": ["Our DFT code, r²SCAN single point with Bader charges (11 atoms, 588 k-points): 47 s on 4 vCPUs (AMD EPYC)."]}}